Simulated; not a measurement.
{"series": "on bare W(110): a precursor of Si dissociates at its bond to Cl", "what_changes": "the rest of the precursor", "about": "These values are gathered from the members' own records, and the series may have further members that aren't given here. A pair of members is compared in the methods that have both. The methods disagree on it if two put it in opposite orders, each by more than any stated margin, and it's otherwise too close to tell if one is within that margin. Signs are counted likewise. A percentage is null where the mean size is within the margin. Agreement between methods doesn't show that they're right.", "quantities": [{"quantity": "the largest rise on the whole way from the reactants to the products, any desorption included, in eV", "methods_and_checks": ["Plane-wave PAW DFT on slabs in the DFT code, with no zero-point terms. A learned potential proposed the structures, r²SCAN+rVV10 converged them, and any other method is a single point on those. This sort of step missed our check against measurements. Against 10 barriers from the gas to the dissociation of H₂, CH₄ and NH₃ on elemental metals, derived from experiments, r²SCAN+rVV10 was off by 0.34 eV on average (55% of their mean size), and too low in 9. Of 24 differences over 0.3 eV between those cases, r²SCAN+rVV10 had the right sign in 24, and was off by 0.26 eV (35%) on average. Most of the references are for a rigid face, where ours relaxes. That of H₂ on Ru is on the way in from the gas, where ours is a later saddle. No precursor was checked. RPBE has no dispersion term, so can put a state that dispersion binds, as it does a large adsorbed molecule, far too high. The methods' agreement is therefore also counted without it."], "members": [{"member": "SiCl₄", "note": "No saddle was found. Its own record lists a doubt.", "r²SCAN+rVV10": 0.0}, {"member": "SiH₂Cl₂", "note": "Its own record lists a doubt.", "r²SCAN+rVV10": 0.05, "rev-vdW-DF2": 0.04, "RPBE": 0.05}]}, {"quantity": "the adsorption energy, in eV", "methods_and_checks": ["Plane-wave PAW DFT on slabs in the DFT code, with no zero-point terms. A learned potential proposed the structures, r²SCAN+rVV10 converged them, and any other method is a single point on those. This sort of step missed our check against measurements. Against 10 barriers from the gas to the dissociation of H₂, CH₄ and NH₃ on elemental metals, derived from experiments, r²SCAN+rVV10 was off by 0.34 eV on average (55% of their mean size), and too low in 9. Of 24 differences over 0.3 eV between those cases, r²SCAN+rVV10 had the right sign in 24, and was off by 0.26 eV (35%) on average. Most of the references are for a rigid face, where ours relaxes. That of H₂ on Ru is on the way in from the gas, where ours is a later saddle. No precursor was checked. RPBE has no dispersion term, so can put a state that dispersion binds, as it does a large adsorbed molecule, far too high. The methods' agreement is therefore also counted without it."], "members": [{"member": "SiCl₄", "note": "Its own record lists a doubt.", "r²SCAN+rVV10": -0.73, "rev-vdW-DF2": -0.56, "RPBE": 0.65}, {"member": "SiH₂Cl₂", "note": "Its own record lists a doubt.", "r²SCAN+rVV10": -3.14, "rev-vdW-DF2": -2.71, "RPBE": -1.78}], "agreement": {"margin": 0.03, "all methods but RPBE": {"on_each_member's_sign": {"agree": 2, "disagree": 0}, "on_each_pair's_order": {"agree": 1, "disagree": 0}}, "all methods": {"on_each_member's_sign": {"agree": 1, "disagree": 1}, "on_each_pair's_order": {"agree": 1, "disagree": 0}}, "rev-vdW-DF2 against r²SCAN+rVV10": {"on_each_member's_sign": {"agree": 2, "disagree": 0}, "on_each_pair's_order": {"agree": 1, "disagree": 0}, "mean_difference": 0.3, "mean_absolute_difference_as_percent_of_the_mean_size": 15.5, "mean_absolute_difference_in_changes_between_members_as_percent_of_their_mean_size": 10.8}, "RPBE against r²SCAN+rVV10": {"on_each_member's_sign": {"agree": 1, "disagree": 1}, "on_each_pair's_order": {"agree": 1, "disagree": 0}, "mean_difference": 1.37, "mean_absolute_difference_as_percent_of_the_mean_size": 70.8, "mean_absolute_difference_in_changes_between_members_as_percent_of_their_mean_size": 0.8}}}, {"quantity": "the reaction energy, in eV", "methods_and_checks": ["Plane-wave PAW DFT on slabs in the DFT code, with no zero-point terms. A learned potential proposed the structures, r²SCAN+rVV10 converged them, and any other method is a single point on those. This sort of step missed our check against measurements. Against 10 barriers from the gas to the dissociation of H₂, CH₄ and NH₃ on elemental metals, derived from experiments, r²SCAN+rVV10 was off by 0.34 eV on average (55% of their mean size), and too low in 9. Of 24 differences over 0.3 eV between those cases, r²SCAN+rVV10 had the right sign in 24, and was off by 0.26 eV (35%) on average. Most of the references are for a rigid face, where ours relaxes. That of H₂ on Ru is on the way in from the gas, where ours is a later saddle. No precursor was checked. RPBE has no dispersion term, so can put a state that dispersion binds, as it does a large adsorbed molecule, far too high. The methods' agreement is therefore also counted without it."], "members": [{"member": "SiCl₄", "note": "Its own record lists a doubt.", "r²SCAN+rVV10": -3.55, "rev-vdW-DF2": -3.25, "RPBE": -1.78}, {"member": "SiH₂Cl₂", "note": "Its own record lists a doubt.", "r²SCAN+rVV10": -3.97, "rev-vdW-DF2": -3.44, "RPBE": -2.44}], "agreement": {"margin": 0.03, "all methods but RPBE": {"on_each_member's_sign": {"agree": 2, "disagree": 0}, "on_each_pair's_order": {"agree": 1, "disagree": 0}}, "all methods": {"on_each_member's_sign": {"agree": 2, "disagree": 0}, "on_each_pair's_order": {"agree": 1, "disagree": 0}}, "rev-vdW-DF2 against r²SCAN+rVV10": {"on_each_member's_sign": {"agree": 2, "disagree": 0}, "on_each_pair's_order": {"agree": 1, "disagree": 0}, "mean_difference": 0.415, "mean_absolute_difference_as_percent_of_the_mean_size": 11.0, "mean_absolute_difference_in_changes_between_members_as_percent_of_their_mean_size": 54.8}, "RPBE against r²SCAN+rVV10": {"on_each_member's_sign": {"agree": 2, "disagree": 0}, "on_each_pair's_order": {"agree": 1, "disagree": 0}, "mean_difference": 1.65, "mean_absolute_difference_as_percent_of_the_mean_size": 43.9, "mean_absolute_difference_in_changes_between_members_as_percent_of_their_mean_size": 57.1}}}]}